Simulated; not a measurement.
{"formula": "Na2Ba3PaS6", "space_group": "C2/m", "property": "magnetic ground state among collinear orders", "method": {"name": "r²SCAN+rVV10", "program": "dft", "known_error": "On compounds of Ce, Yb and the actinides in our tests, it told rightly whether a magnet has a net moment or is an antiferromagnet in 29 of 41, and gave moments to 30 of 43 that have no magnetic order. Its competing phases and elements may have used any of our builds. Put on one zero, their energies agreed within 0.13 meV per atom in nine of ten, but about one magnetic run in fifty ended in another state."}, "notes": ["The moments are spins alone, and a site's is that within a sphere whose radius is about 0.4 of its atom's shortest bond.", "The values with spin–orbit coupling rest on a further run, with no atom moved and the spins started along c. All the others leave it out.", "Few compounds of Pa have been made, so a missing competing phase is likelier than usual.", "A partly filled 5f shell has several states in r²SCAN, and a calculation can end in one that is up to 0.1 eV per atom above the lowest, with another gap and another ranking of the magnetic orders.", "The moments on protactinium are the spins alone, without the orbital moment, which opposes the spin and is usually as large or larger. The real moments on protactinium, and their order, may be quite different, or they may vanish.", "r²SCAN puts the filled 5f levels of protactinium too high and the empty ones too low, so the real gap may be much wider than r²SCAN's.", "With spin–orbit coupling a gap in r²SCAN+rVV10 is usually too narrow, so it needn't be nearer the real one than the gap without."], "caution": "Some of these results are doubtful; see the notes after them.", "structure": {"cell": {"a": 7.455, "b": 12.897, "c": 7.372, "beta": 109.26}, "sites": [["Na", "4g", 0, 0.165, 0], ["Ba", "2c", 0, 0, 0.5], ["Ba", "4h", 0, 0.3258, 0.5], ["Pa", "2b", 0, 0.5, 0], ["S", "4i", 0.2696, 0, 0.2299], ["S", "8j", 0.2298, 0.345, 0.2222]], "relaxed_in": "r²SCAN+rVV10", "starting_structure": "a calculated one from the Alexandria database"}, "values": {"magnetic_order": "ferromagnetic", "kind_of_order_is_decided_in_this_method": false, "net_moment_μB_per_formula_unit": 1.0, "magnetisation_T": 0.035, "site_moments_μB": {"Pa": 0.94}, "with_spin_orbit": {"sizes_of_spin_moments_μB": {"Pa": 0.86}, "net_spin_moment_μB_per_formula_unit": 0.93}, "without_it_on_the_same_k_points": {"sizes_of_spin_moments_μB": {"Pa": 0.94}, "net_spin_moment_μB_per_formula_unit": 1.0}, "list_of_orders": [{"order": "parallel spins", "energy_meV_per_magnetic_atom": 0}, {"order": "spins opposed in none of the Pa–Pa pairs at 7.37 Å and 2/3 at 7.45 Å", "energy_meV_per_magnetic_atom": 0.0}, {"order": "spins opposed in all of the Pa–Pa pairs at 7.37 Å and none at 7.45 Å", "energy_meV_per_magnetic_atom": 0.3}, {"order": "spins opposed in all of the Pa–Pa pairs at 7.37 Å and 2/3 at 7.45 Å", "energy_meV_per_magnetic_atom": 0.4}]}, "ground_state": {"method": "r²SCAN+rVV10", "program": "dft", "energy_above_hull_meV_per_atom": 50}, "notes_on_the_results": {"notes": ["By their coarse meshes of k-points, the list's energies can be several meV off.", "The magnetic order is undecided, since the lowest states are too close to rank with confidence. One of them has opposed spins and no net moment, and the values are for another. The spins lie 7.4 Å or more apart and hardly couple, so they would be paramagnetic at all but the lowest temperatures.", "This is the lowest state found from seven collinear starts. The list's distances and energies, per Pa, are from rougher runs with fewer k-points, on the structure relaxed from parallel spins. With the full k-points, and relaxed only where that promised a gain, the best other state lies within 0.1 meV per Pa of it. The gap depends on the order: in r²SCAN+rVV10 and on the same k-points, another state, with opposed spins and no net moment, has a gap that is 0.06 eV wider. The list leaves out the state without moments, which lies at +492."]}}